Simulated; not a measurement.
{"step": "CH2CH* → C2H2* + H*", "face": "Ru(0001)", "about": "Part of a network of reactions for the thermal atomic layer deposition of Ru on itself. The slab was cut from the crystal at rev-vdW-DF2's lattice (a = 2.711, c = 4.276 Å), and is 6.4 Å thick, with its lowest 50% of atoms held. In rev-vdW-DF2's tests of this slab with Cl, CO and an adatom, a finer k-mesh than the energies' moved an energy of adsorption by up to 0.01 eV (0.5%), a wider cell (where the site was the same) by 0.01 eV (0.6%), and more held layers by 0.07 eV (3.3%), where the percentages are of those energies' mean size.", "method": "Plane-wave PAW DFT in our DFT code. rev-vdW-DF2 made the structures and vibrations, from starts that learned potentials proposed, and r²SCAN+rVV10, optB88-vdW and RPBE are single points on those structures. optB88-vdW is close kin to rev-vdW-DF2, so their agreement shows little, and RPBE has no dispersion, so it binds large fragments too weakly. A star marks what is adsorbed. Each fragment is alone in its cell on a clean face, where a film that grows is crowded and rough. Energies are electronic, with no zero-point energy unless they say so. The slab is Ru64, with its lowest 32 atoms held, in a cell of 1.02 nm² by 22.5 Å, with a dipole correction. Its k-mesh is 2×2 shifted for structures and 3×3 shifted for energies, which are extrapolated from a Gaussian smearing of 0.2 eV. Each energy had a search for lower electronic states. rev-vdW-DF2's also tested for a magnet, and the other methods have spin only where it found one. Wavenumbers are with the slab held still, so by the reduced mass the stretch of a bond to one of its atoms is too low, by up to about half where that atom is much the lighter. Reactants and products are each at their lowest found, and apart, from runs that aren't among those timed here. Atoms count as bonded within 1.22 times the sum of their covalent radii plus 0.1 Å, and hollows of different stacking aren't told apart.", "search": "The learned potential PET-MAD began 18 scans and 40 guesses with the bonds half made, and refined the lowest, which it also tried at 24 other places. Another learned potential climbed from 32 copies of the lowest tops. DFT tried 2 of the lowest paths, and a lower one may exist. Moves between sites and conformers are taken to be faster than the step. One calculator jumped between all these structures, which is the likely cause of any warning on its trajectory's energy.", "known_errors": ["Against 15 barriers of small molecules on Ru, Rh, Ir and NiAl, derived from measurements (three are those of functionals that match molecular beams, one of them RPBE), the mean absolute error was 0.41 eV (46% of the mean size) in rev-vdW-DF2, 0.50 (55%) in r²SCAN+rVV10, 0.35 (39%) in optB88-vdW and 0.16 (18%) in RPBE. On average rev-vdW-DF2 put the 7 from the gas 0.56 eV (77%) too low, the 5 splittings on the surface 0.29 eV (31%) too low and the 3 recombinations 0.28 eV (22%) too high. In rev-vdW-DF2, 29 differences between them of over 0.2 eV (0.87 on average) were 58% off, and 86% had the right sign. So rev-vdW-DF2 missed our pass mark (0.2 eV and 25%, with differences under 50% off and 85% right in sign). RPBE met it. Trends between faces are barely tested. No measured case had a halogen, a precursor or a large ligand, or was on Mo or a silicide.", "A random 162 steps were searched again on PET-MAD alone, about three times as hard and from another seed. In rev-vdW-DF2 its top was over 0.1 eV lower (about 14% of a typical barrier) in 24, and that much higher in 11. Only 10 of the lower ones were converged saddles that lead to the products, and those were at most 0.5 eV lower.", "As a test of the program alone, VASP made r²SCAN+rVV10 single points on the same structures for 1099 steps of smaller fragments without spin. Its barriers differed from our DFT code's by a mean 0.004 eV (0.6% of their mean size), and by at most 0.03."], "outcome": "The top is a saddle that was converged on DFT's forces, with a negative curvature along its mode. DFT relaxations from its two sides gave the structures before and after it. Those could stop at 0.05 eV/Å, so either may be a shelf and no true minimum.", "top_above_the_reactants_eV": {"rev-vdW-DF2": 0.38, "r²SCAN+rVV10": 0.41, "optB88-vdW": 0.42, "RPBE": 0.43, "range": "0.05 eV, 12% of their mean size (0.04 eV without RPBE)"}, "reaction_energy_eV": {"rev-vdW-DF2": -0.55, "r²SCAN+rVV10": -0.59, "optB88-vdW": -0.45, "RPBE": -0.44, "range": "0.15 eV, 30% of their mean size (0.14 eV without RPBE)", "signs": "agree"}, "rates": {"about": "By transition-state theory, at kT/h over the highest in free energy of the top and the two sides, with no tunnelling, diffusion or count of equivalent paths. Where two fragments meet, a constant is per site, and is to be multiplied by both coverages. The adsorbate's atoms vibrate harmonically on a rigid slab, with imaginary modes and those under 50 cm⁻¹ raised to that, which understates the entropy of what is loosely bound.", "°C": [200, 300, 400], "forward": {"rev-vdW-DF2_zero_point_change_to_the_top_eV": -0.1, "rev-vdW-DF2_prefactor_over_the_top_at_300_°C_per_s": "7.7e+12", "log10_rate_constant_per_s": {"rev-vdW-DF2": [9.8, 10.4, 10.8], "r²SCAN+rVV10": [9.5, 10.1, 10.6], "optB88-vdW": [9.4, 10.1, 10.5], "RPBE": [9.3, 10.0, 10.5], "range": [0.5, 0.4, 0.3], "range_without_RPBE": [0.4, 0.3, 0.3]}}, "backward": {"rev-vdW-DF2_zero_point_change_to_the_top_eV": 0.02, "rev-vdW-DF2_prefactor_over_the_top_at_300_°C_per_s": "1.1e+13", "log10_rate_constant_per_s": {"rev-vdW-DF2": [2.9, 4.7, 6.0], "r²SCAN+rVV10": [2.1, 4.0, 5.4], "optB88-vdW": [3.5, 5.2, 6.4], "RPBE": [3.6, 5.2, 6.4], "range": [1.5, 1.2, 1.0], "range_without_RPBE": [1.4, 1.2, 1.0]}}}, "in_rev-vdW-DF2": {"apart": {"CH2CH*": "C to 3 Ru; H to 1 Ru; C to 1 Ru", "C2H2*": "C to 3 Ru (×2)", "H*": "H to 3 Ru"}, "along_the_path": {"before": {"eV_against_the_top_on_the_structures_mesh": -0.39, "parting_C3–H4_Å": 1.09, "bonded": "C to 3 Ru; H to 1 Ru; C to 1 Ru"}, "top": {"eV_against_the_top_on_the_structures_mesh": 0.0, "parting_C3–H4_Å": 1.55, "bonded": "C to 2 Ru (×2); H to 1 Ru"}, "after": {"eV_against_the_top_on_the_structures_mesh": -0.86, "parting_C3–H4_Å": 2.88, "bonded": "C to 3 Ru (×2); H to 3 Ru"}}, "at_the_top": {"bonds_to_the_slab_Å": {"C1–Ru(s)": [2.06, 2.19], "C3–Ru(s)": [2.13, 2.19], "H4–Ru(s)": [1.67]}, "own_bonds_Å": {"C1–H2": 1.1, "C1–C3": 1.41, "C3–H5": 1.1}, "bader_charge_e": -0.5, "bader_charges_e": {"C1": -0.32, "H2": 0.06, "C3": -0.27, "H4": -0.04, "H5": 0.07}, "work_function_eV": {"clean": 5.3, "with_it": 4.91}, "d_band_centre_of_the_bonded_atoms_when_clean_eV": -1.46, "largest_move_of_a_slab_atom_Å": 0.09, "wavenumbers_cm-1": "802i 193 261 310 493 499 586 732 860 1007 1138 1184 1835 2995 3013", "structure_Å": "C1 0.00 0.00 1.68; H2 -0.02 0.74 2.49; C3 -0.70 -1.23 1.75; H4 0.16 -2.52 1.73; H5 -1.32 -1.52 2.60; Ru(s) -1.47 -0.07 0.06; Ru(s) 1.25 -0.06 0.06; Ru(s) -0.10 -2.41 0.09"}}, "run_times": ["a search for a fragment's poses with the learned potential PET-MAD (69 atoms): 98 s on 16 vCPUs (AMD EPYC).", "a search for a step's saddles with the learned potential PET-MAD (69 atoms): 315 s on 16 vCPUs (AMD EPYC).", "rev-vdW-DF2 search for a saddle and its ends in our DFT code, with the learned potential PET-MAD choosing the steps (69 atoms): 456 s on 16 vCPUs (AMD EPYC).", "rev-vdW-DF2 relaxation of a slab in our DFT code (64 atoms): 29 s on 16 vCPUs (AMD EPYC).", "rev-vdW-DF2 single point on a slab in our DFT code, with a search for lower electronic states, 3 runs (64 to 69 atoms): 16 to 310 s each on 16 vCPUs (AMD EPYC).", "r²SCAN+rVV10 single point on a slab in our DFT code, with a search for lower electronic states, 2 runs (64 to 69 atoms): 117 to 130 s each on 16 vCPUs (AMD EPYC).", "optB88-vdW single point on a slab in our DFT code, with a search for lower electronic states, 2 runs (64 to 69 atoms): 32 to 38 s each on 16 vCPUs (AMD EPYC).", "RPBE single point on a slab in our DFT code, with a search for lower electronic states, 2 runs (64 to 69 atoms): 24 to 36 s each on 16 vCPUs (AMD EPYC).", "searches for saddles and their ends with a learned potential, and not DFT (69 atoms): 18 s on one shared H100.", "rev-vdW-DF2 force constants of an adsorbate by finite differences in our DFT code (69 atoms): 313 s on 16 vCPUs (AMD EPYC)."]}